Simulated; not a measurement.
{"fragment": "SiH2N(CH3)2", "formula": "SiC2H8N", "face": "ZrSi₂(021)", "about": "Part of a network of reactions for the thermal atomic layer deposition of ZrSi2 on itself. The slab was cut from the crystal at rev-vdW-DF2's lattice (a = 3.698, b = 14.789, c = 3.674 Å), and is 8.9 Å thick, with its lowest 56% of atoms held and Si outermost. In rev-vdW-DF2 it had the lowest surface energy, by only 2.8%, of 36 endings of 9 low-index faces that aren't polar, each in its smallest cell, at chemical potentials midway between those of the film's equilibria with its two neighbouring solids. In rev-vdW-DF2's tests of this slab with Cl, CO and an adatom, a finer k-mesh than the energies' moved an energy of adsorption by up to 0.02 eV (1.3%), a wider cell (where the site was the same) by 0.03 eV (2.3%), and more held layers by 0.10 eV (7.1%), where the percentages are of those energies' mean size. By rev-vdW-DF2's static energies this ending would take up more Si even at the film's Si-poor limit, so a lone fragment here binds to a face that would probably be partly covered.", "method": "Plane-wave PAW DFT. rev-vdW-DF2 made the structures and vibrations, from starts that learned potentials proposed, and r²SCAN+rVV10, optB88-vdW and RPBE are single points on those structures. optB88-vdW is close kin to rev-vdW-DF2, so their agreement shows little, and RPBE has no dispersion, so it binds large fragments too weakly. A star marks what is adsorbed. Each fragment is alone in its cell on a clean face, where a film that grows is crowded and rough. Energies are electronic, with no zero-point energy unless they say so. The slab is Zr18Si36, with its lowest 30 atoms held, in a cell of 0.92 nm² by 25 Å, with a dipole correction. Its k-mesh is 2×2 shifted for structures and 3×3 for energies, which are extrapolated from a Gaussian smearing of 0.2 eV. Each energy had a search for lower electronic states. rev-vdW-DF2's also tested for a magnet, and the other methods have spin only where it found one. Free molecules and solids were relaxed in rev-vdW-DF2 too, in cells and meshes of their own, and each method has one cutoff for them and the slab. Atoms count as bonded within 1.22 times the sum of their covalent radii plus 0.1 Å, and hollows of different stacking aren't told apart. Wavenumbers are with the slab held still, so by the reduced mass the stretch of a bond to one of its atoms is too low, by up to about half where that atom is much the lighter.", "search": "The learned potential PET-MAD relaxed 112 starts, which were made by docking it at random sites. It then tried 64 changes to the lowest. Another learned potential relaxed 144 more starts. DFT relaxed 5 of the proposed structures.", "known_errors": ["Against 9 binding energies of H, O and small molecules on Ru, Rh and Ir, derived from measurements, the mean absolute error was 0.33 eV (29% of the mean size) in rev-vdW-DF2, 0.49 (43%) in r²SCAN+rVV10, 0.33 (29%) in optB88-vdW and 0.29 (25%) in RPBE. In rev-vdW-DF2, all of them were too strong. RPBE's error is mostly that of NH₃ and two alkanes, which it binds too weakly or not at all. In rev-vdW-DF2, 7 differences between them of over 0.2 eV (0.61 on average) were 25% off, and 100% had the right sign. So rev-vdW-DF2 missed our pass mark (0.2 eV and 25%, with differences under 50% off and 85% right in sign). Trends between faces are barely tested. No measured case had a halogen, a precursor or a large ligand, or was on Mo or a compound.", "A random 75 early fragments were searched again, about three times as hard and from another seed. In rev-vdW-DF2 that found a state over 0.1 eV lower (3% of a mean formation energy) in 6 of them, by at most 0.8 eV. The larger ones among them had had about 50 to 65 starts on PET-MAD, where later ones have 112."], "first_starts_that_became_something_else_on_PET-MAD": {"SiHN(CH3)2* + H*": 2}, "formation_energy_eV": {"reaction": "2 CH4(g) + NH3(g) + SiH4(g) → SiH2N(CH3)2* + 3.5 H2(g)", "rev-vdW-DF2": 0.26, "r²SCAN+rVV10": 0.39, "optB88-vdW": 0.22, "RPBE": 1.59, "range": "1.37 eV, 223% of their mean size (0.17 eV without RPBE)", "signs": "agree"}, "in_rev-vdW-DF2": {"bonded": "Si to 1 Si and 1 Zr; H to 1 Zr", "bonds_to_the_slab_Å": {"Si10–Si(s)": [2.34], "Si10–Zr(s)": [3.02], "H11–Zr(s)": [2.19]}, "own_bonds_Å": {"C1–N5": 1.46, "N5–C6": 1.45, "N5–Si10": 1.72, "Si10–H11": 1.55, "Si10–H12": 1.5}, "bader_charge_e": -0.04, "bader_charges_e": {"C1": 0.34, "N5": -1.46, "C6": 0.35, "Si10": 2.04}, "work_function_eV": {"clean": 4.95, "with_it": 4.32}, "d_band_centre_of_the_bonded_atoms_when_clean_eV": 1.3, "largest_move_of_a_slab_atom_Å": 0.19, "wavenumbers_cm-1": "40 57 68 100 124 153 199 244 272 300 365 466 656 725 773 980 1038 1057 1076 1122 1169 1276 1397 1415 1422 1425 1446 1467 1790 2114 2861 2865 2913 2926 2988 3009", "poses_and_their_eV_above_it_on_the_structures_mesh": [["Si to 1 Si and 1 Zr; H to 1 Zr", 0.0], ["N to 1 Zr; Si to 1 Si and 1 Zr", 0.07], ["N to 1 Si; Si to 2 Si and 1 Zr; H to 1 Zr", 0.08], ["N to 1 Si; Si to 1 Si", 0.22], ["N to 1 Si; Si to 1 Si and 1 Zr; H to 1 Zr", 0.23]], "structure_Å": "C1 0.00 0.00 3.01; H2 0.12 -1.07 2.77; H3 0.83 0.55 2.52; H4 0.11 0.12 4.10; N5 -1.30 0.49 2.58; C6 -1.55 1.88 2.90; H7 -1.49 2.03 4.00; H8 -2.54 2.19 2.56; H9 -0.80 2.55 2.43; Si10 -2.23 -0.46 1.49; H11 -3.45 0.43 1.14; H12 -2.81 -1.69 2.14; Zr(s) -3.55 0.50 -1.05; Si(s) -1.23 -1.07 -0.54"}, "run_times": ["a search for a fragment's poses with the learned potential PET-MAD (66 atoms): 388 s on 16 vCPUs (AMD EPYC).", "relaxations with a learned potential, and not DFT (66 atoms): 31 s on one shared H100.", "rev-vdW-DF2 relaxation of a slab, 6 runs (54 to 66 atoms): 18 to 360 s each on 16 vCPUs (AMD EPYC, Intel Xeon).", "rev-vdW-DF2 single point on a slab, with a search for lower electronic states, 4 runs (54 to 66 atoms): 11 to 456 s each on 16 vCPUs (AMD EPYC, Intel Xeon).", "r²SCAN+rVV10 single point on a slab, with a search for lower electronic states, 2 runs (54 to 66 atoms): 105 to 134 s each on 16 vCPUs (Intel Xeon).", "optB88-vdW single point on a slab, with a search for lower electronic states, 2 runs (54 to 66 atoms): 39 to 50 s each on 16 vCPUs (AMD EPYC, Intel Xeon).", "RPBE single point on a slab, with a search for lower electronic states, 2 runs (54 to 66 atoms): 16 to 25 s each on 16 vCPUs (AMD EPYC, Intel Xeon).", "rev-vdW-DF2 force constants of an adsorbate by finite differences in the DFT code, 2 runs (66 atoms): 445 to 555 s each on 16 vCPUs (AMD EPYC, Intel Xeon)."]}